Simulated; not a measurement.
{"formula": "CdMn2Cl6", "space_group": "C2/m", "property": "relaxed structure and formation energy", "method": {"name": "r²SCAN+U+rVV10 (U = 1.7 eV on Mn)", "program": "dft", "known_error": "On oxides and halides with a U in our tests, it missed measured formation enthalpies by 0.03 eV per atom and volumes by 2% on average. Its competing phases and elements may have used any of our builds. Put on one zero, their energies agreed within 0.13 meV per atom in nine of ten, but about one magnetic run in fifty ended in another state."}, "notes": ["A learned potential took the relaxation's first steps, and DFT finished it. No distortion of lower symmetry was looked for, except any that an order of spins or orbitals brings, so the crystal may be unstable against one.", "The hull is built from a list of measured and predicted phases of these elements, in the same method. Most of those were relaxed by a learned potential and then loosely by DFT, which in a few left the potential's cell as it was.", "The energies of the metals with a U, and of O₂, F₂ and Cl₂, each have a shift that is fitted to measured formation enthalpies.", "A label such as Cl1 counts that element's sites, in the structure's order.", "The formation energy is relative to hcp Cd, Mn's fitted energy and Cl₂'s fitted energy.", "Our list of phases has no other structure of this formula, so none was compared.", "Its gap is called direct or indirect in the zone of the magnetic cell, which is twice as large as the crystal's primitive cell and folds its bands.", "In our tests on five chlorides and bromides, the gap in r²SCAN with a U was up to 1.5 eV too narrow.", "r²SCAN+U+rVV10 can choose the wrong magnetic order, or give one to a crystal that really has none."], "caution": "Some of these results are doubtful; see the notes after them.", "values": {"formation_energy_eV_per_atom": -1.539, "energy_above_hull_meV_per_atom": 3, "band_gap_eV": 3.9, "gap_is_direct": false, "least_direct_gap_eV": 3.93, "density_g_per_cm3": 3.41, "volume_Å3_per_atom": 23.51, "magnetic_order": "antiferromagnetic", "kind_of_order_is_decided_in_this_method": false, "net_moment_μB_per_formula_unit": 0.0, "dimensions_of_bonding": 2, "is_polar": false, "nearest_neighbours_Å": {"Mn–Cl": 2.54, "Cd–Cl": 2.62}, "neighbours": {"Cd": "6 Cl (4 at 2.62 and 2 at 2.64 Å) [CdCl₆ octahedron, angles 85 to 95°]", "Mn": "6 Cl (1 at 2.54, 3 at 2.55 and 2 at 2.56 Å) [MnCl₆ octahedron, angles 86 to 94°]", "Cl1": "2 Mn at 2.55 Å and 1 Cd at 2.64 Å", "Cl2": "3 Mn (1 at 2.54 and 2 at 2.56 Å)", "Cl3": "1 Mn at 2.55 Å and 2 Cd at 2.62 Å"}, "shortest_distances_of_other_pairs_Å": {"Mn–Mn": 3.7, "Cd–Cd": 3.74, "Cd–Mn": 3.76}, "lowest_mixture_of_other_formulas": [{"formula": "MnCl2", "space_group": "R-3m", "share_of_atoms": 0.667, "formation_energy_eV_per_atom": -1.635, "structure_is_from": "the Materials Project"}, {"formula": "CdCl2", "space_group": "R-3m", "share_of_atoms": 0.333, "formation_energy_eV_per_atom": -1.354, "structure_is_from": "the Materials Project"}], "energy_above_that_mixture_meV_per_atom": 3}, "structure": {"cell": {"a": 15.867, "b": 3.736, "c": 7.261, "beta": 100.49}, "sites": [["Cd", "2a", 0, 0, 0], ["Mn", "4i", 0.332, 0, 0.6649], ["Cl", "4i", 0.1686, 0, 0.0958], ["Cl", "4i", 0.1694, 0, 0.5761], ["Cl", "4i", 0.4954, 0, 0.7452]], "relaxed_in": "r²SCAN+U+rVV10 (U = 1.7 eV on Mn)", "before_relaxation": {"source": "a calculated one from the Alexandria database", "space_group": "C2/m", "cell": {"a": 16.791, "b": 3.768, "c": 7.735, "beta": 104.81}, "sites": [["Cd", "2a", 0, 0, 0], ["Mn", "4i", 0.3311, 0, 0.6646], ["Cl", "4i", 0.1655, 0, 0.1102], ["Cl", "4i", 0.174, 0, 0.5627], ["Cl", "4i", 0.4892, 0, 0.7542]]}}, "notes_on_the_results": {"notes": ["Through its 6 Cl, Cd shares edges with 2 Cd and 4 Mn. Through its 6 Cl, Mn shares edges with 2 Cd and 4 Mn.", "The strongest bonds, judged by their lengths, form layers, and the shortest contact between those is Cl–Cl at 3.59 Å.", "The magnetic order is undecided, since the lowest states are too close to rank with confidence.", "The gap depends on the order: in r²SCAN+U+rVV10 and on the same k-points, another state, with a net moment of 10.0 μB per formula unit, has a gap that is 0.06 eV narrower.", "Occupations of the d shells' natural orbitals, out of 1 for each spin, with U = 1.7 eV on Mn: Mn, majority 1.00 × 5 and minority 0.10, 0.09, 0.02 × 3."]}, "run_times": {"relaxation_and_ground_state": ["The learned potential PET-OMat, first guess at the structure, which DFT may not use (9 atoms): 11 s on 4 vCPUs (AMD EPYC).", "r²SCAN+U+rVV10 single point, 11 runs (spin-polarised): from 11 s (9 atoms, 36 k-points, light settings) to 21 s (18 atoms, 20 k-points, light settings) on 4 vCPUs (Intel Xeon), summing to 3.0 min.", "r²SCAN+U+rVV10 single point, 13 runs (spin-polarised, light settings): from 6 s (9 atoms, 128 k-points) to 25 s (36 atoms, 32 k-points) on 16 vCPUs (Intel Xeon), summing to 2.6 min.", "r²SCAN+U+rVV10 relaxation, 4 runs (spin-polarised): from 9 s (9 atoms, 36 k-points, 8 steps) to 23 s (18 atoms, 100 k-points, 2 steps) on 16 vCPUs, summing to 60 s.", "r²SCAN+U+rVV10 single point with band energies, 2 runs (18 atoms, 100 k-points, spin-polarised): 36 s (bands at 20 k-points) and 45 s (bands at 68 k-points) on 16 vCPUs (Intel Xeon).", "Together these used 92 vCPU-minutes."]}}